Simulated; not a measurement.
{"formula": "Rb2FeBr4", "space_group": "P-1", "property": "effective masses", "method": {"name": "r²SCAN+U+rVV10 without spin–orbit coupling or phonons, as the bare bands' conductivity masses, averaged over each edge's carriers at 300 K", "program": "The DFT code and BoltzTraP2 26.3.1"}, "notes": ["A carrier's mass is the harmonic mean over directions.", "The distance to the next band is the least at one k-point, among the states within 0.1 eV of the edge.", "The moments are held in their order, which a real crystal may have lost at 300 K. Another order, even of nearly the same energy, can halve or double a heavy mass.", "Values are capped at 50 mₑ. A heavier mass is only rough, and the interpolation's noise can make it far too light.", "These masses can depend strongly on the U, and with the same U two codes differed by a quarter in one of our tests. Real carriers in such a crystal may hop as small polarons, which are left out.", "The remaining notes are on the crystal's structure and ground state.", "In our tests on five chlorides and bromides, the gap in r²SCAN with a U was up to 1.5 eV too narrow.", "r²SCAN+U+rVV10 can choose the wrong magnetic order, or give one to a crystal that really has none.", "With a U, an order of the d orbitals can distort a crystal far more than it really does."], "caution": "Some of these results are doubtful; see the notes after them.", "values": {"electron_mass_mₑ": "over 50", "electron_masses_by_direction_mₑ": {"at 11° from [1−10]": "over 50", "at 9° from [111]": "over 50", "at 18° from [10−1]": "over 50"}, "electron_density_of_states_mass_mₑ": 23, "effective_density_of_conduction_states_at_300_K_per_cm3": 2.7e+21, "distance_to_the_next_conduction_band_of_its_spin_eV": 0.0, "hole_mass_mₑ": 49, "hole_masses_by_direction_mₑ": {"at 6° from b": 23, "at 6° from a": "over 50", "at 4° from the normal to the ab plane": "over 50"}, "hole_density_of_states_mass_mₑ": 16, "effective_density_of_valence_states_at_300_K_per_cm3": 1.6e+21, "distance_to_the_next_valence_band_of_its_spin_eV": 0.0}, "structure": {"cell": {"a": 7.102, "b": 7.474, "c": 9.741, "alpha": 89.46, "beta": 69.56, "gamma": 89.68}, "sites": [["Rb", "2i", 0.1952, 0.2448, 0.4629], ["Rb", "2i", 0.2992, 0.2526, 0.9147], ["Fe", "2i", 0.2059, 0.7478, 0.7153], ["Br", "2i", 0.0219, 0.9939, 0.2185], ["Br", "2i", 0.0234, 0.5079, 0.2247], ["Br", "2i", 0.3687, 0.7484, 0.4458], ["Br", "2i", 0.4211, 0.7537, 0.8623]], "relaxed_in": "r²SCAN+U+rVV10 (U = 2.5 eV on Fe)", "starting_structure": "a calculated one from the Alexandria database"}, "ground_state": {"method": "r²SCAN+U+rVV10", "program": "dft", "energy_above_hull_meV_per_atom": 11, "magnetic_order": "antiferromagnetic"}, "notes_on_the_results": {"notes": ["Electrons: 360 mₑ at 11° from [1−10], 700 at 9° from [111] and 1800 at 18° from [10−1], with a harmonic mean of 630. Their density-of-states mass, with all bands and valleys, is 22.6 mₑ. At the edge's own wavevector, the next band of its spin lies 0.01 eV higher. Among the states within 0.1 eV of the edge, that vertical distance falls to zero.", "Holes: 22.9 mₑ at 6° from b, 87 at 6° from a and 160 at 4° from the normal to the ab plane, with a harmonic mean of 48.9. Their density-of-states mass, with all bands and valleys, is 15.7 mₑ. At the edge's own wavevector, the next band of its spin lies 0.03 eV lower. Among the states within 0.1 eV of the edge, that vertical distance falls to zero.", "The magnetic cell is twice as large as the crystal's primitive cell. That folds the bands, so the next band can be the same one, brought from another wavevector.", "The remaining notes are on the crystal's structure and ground state.", "The crystal's relaxation began in space group P2_1/m with 14 atoms in the primitive cell, and didn't keep that symmetry."], "on_the_method": {"known_error": "We have no test on magnets or on bands as narrow as its electrons' and holes', whose masses depend strongly on the functional and the U, and whose real carriers often hop as small polarons."}}, "run_times": {"this_property": ["r²SCAN+U+rVV10 single point with band energies, 4 runs (28 atoms, 60 k-points, spin-polarised): from 92 s (bands at 31 k-points) to 7.5 min (bands at 320 k-points) on 16 vCPUs (Intel Xeon), summing to 19 min.", "BoltzTraP2, band interpolation and Boltzmann transport (28 atoms, 16 bands, 31 irreducible k-points): 3 s on 4 vCPUs (AMD EPYC).", "Together these used 5.0 vCPU-hours."]}}